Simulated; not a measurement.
{"formula": "BaLa2(TeO6)(O2)", "space_group": "P-1", "property": "refractive index and optical absorption", "method": {"name": "r²SCAN by independent particles, moved to HSE06's gap, without excitons, local fields, phonons or spin–orbit coupling", "program": "dft", "known_error": "In our tests on 54 crystals with direct gaps over 1.2 eV, it missed the refractive index measured below the gap by 3% on average, while Abbe numbers were about a quarter too high, and absorption near the edge was often only half the measured."}, "notes": ["If p, d or f levels of Te form a band edge, spin–orbit coupling mixes them, which can brighten a weak or forbidden transition, though not one that parity forbids, and can shrink the spread between polarisations. r²SCAN misplaces the f levels of La, so the transitions from or to them are unreliable.", "The remaining notes are on the crystal's structure and ground state.", "The gap in r²SCAN is typically 20 to 30% too narrow, by our tests."], "structure": {"cell": {"a": 5.724, "b": 5.876, "c": 7.22, "alpha": 74.22, "beta": 79.75, "gamma": 70.42}, "sites": [["Ba", "1a", 0, 0, 0], ["La", "2i", 0.4156, 0.3387, 0.3326], ["Te", "1b", 0, 0, 0.5], ["O", "2i", 0.1122, 0.1874, 0.2605], ["O", "2i", 0.2365, 0.0642, 0.6272], ["O", "2i", 0.2605, 0.7016, 0.4555], ["O", "2i", 0.4066, 0.6195, 0.008]], "relaxed_in": "r²SCAN", "starting_structure": "a calculated one from the Alexandria database"}, "values": {"refractive_index_at_long_wavelengths": 1.78, "electronic_permittivity": 3.15, "refractive_index_at_589_nm": 1.8, "refractive_index_at_589_nm_by_polarisation": {"at 31° from a": 1.77, "at 15° from c": 1.8, "at 42° from b": 1.83}, "birefringence_at_long_wavelengths": 0.062, "birefringence_at_589_nm": 0.065, "abbe_number": 45, "onset_of_direct_absorption_at_1_per_μm_eV": 5.37, "onset_above_band_gap_eV": 1.1, "onset_of_direct_absorption_at_10_per_μm_eV": 6.1, "direct_absorption_at_589_nm_per_μm": 0, "efficiency_of_an_ideal_solar_cell_0.5_μm_thick_by_direct_absorption_percent": 0.0}, "ground_state": {"method": "r²SCAN", "program": "dft", "energy_above_hull_meV_per_atom": 118, "magnetic_order": "none"}, "notes_on_the_results": {"notes": ["Every transition is moved up by 1.16 eV, which makes the least direct gap 4.46 eV, as in HSE06. The band gap in HSE06 is 4.26 eV, and without phonons nothing is absorbed between the two.", "The transition across r²SCAN's least direct gap, at Γ, is forbidden or nearly so: its Kane energy 2|p|²/m is under 0.01 eV. The first transition at that point whose mean Kane energy is 1 eV or more lies 1.57 eV higher.", "Direct absorption that is under 1 per μm, but can still matter in a thick piece, begins at the least direct gap of 4.46 eV.", "Some polarisation reaches 1 per μm at 4.98 eV, and at 5.74 eV all of them do, a spread of 0.76 eV. The first polarisation lies at 38° from c and the last at 40° from a, 48° apart. In between, the strongest absorption falls back to 1.0 per μm, at 5.30 eV.", "Up to 11 eV, the mean ε₂, smoothed by 0.1 eV, has a peak of 6.2 at 10.3 eV.", "The onsets share the error of HSE06's gap. In our tests on crystals other than halides to which it gave 4 to 6 eV, HSE06 missed 14 measured band gaps by 0.4 eV on average, nearly always too narrow, and 28 edges of absorption by as much, either way."]}, "run_times": {"this_property": ["HSE06 single point with band energies (12 atoms, 24 k-points, bands at 4 k-points): 18 s on 16 vCPUs (AMD EPYC).", "r²SCAN single point with independent-particle optics, 2 runs (12 atoms, 90 k-points): 30 s (1 k-point for the optics, 51 empty bands) and 8.6 min (73 empty bands, k·p interpolation between the k-points) on 4 vCPUs (AMD EPYC).", "Together these used 41 vCPU-minutes."]}}